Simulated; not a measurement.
{"formula": "V5WMn4", "space_group": "P4/mmm", "property": "magnetic ground state among collinear orders", "method": {"name": "r²SCAN", "program": "dft", "known_error": "On metals of V to Ni other than oxides and halides in our tests, it told rightly whether a magnet has a net moment or is an antiferromagnet in 82 of 96, made strong magnets' net moments 14% too large on average, and gave moments to 13 of 22 that have no magnetic order. Its competing phases and elements may have used any of our builds. Put on one zero, their energies agreed within 0.13 meV per atom in nine of ten, but about one magnetic run in fifty ended in another state."}, "notes": ["The moments are spins alone, and a site's is that within a sphere whose radius is about 0.4 of its atom's shortest bond.", "A label such as V1 counts that element's sites, in the structure's order.", "The values with spin–orbit coupling rest on a further run, with no atom moved and the spins started along c. All the others leave it out.", "Plain r²SCAN's moments in the antiferromagnetic metals that we tested were about right where the measured ones are large, but 1 to 2 μB too high where those are about 2 μB or less. Plain r²SCAN also gives moments, small or large, to many metals that have no magnetic order.", "r²SCAN's large moments on V made several metals' volumes over 5% too large in our tests."], "caution": "Some of these results are doubtful; see the notes after them.", "structure": {"cell": {"a": 3.005, "c": 14.943}, "sites": [["V", "1a", 0, 0, 0], ["V", "2g", 0, 0, 0.1985], ["V", "2g", 0, 0, 0.3967], ["W", "1d", 0.5, 0.5, 0.5], ["Mn", "2h", 0.5, 0.5, 0.0988], ["Mn", "2h", 0.5, 0.5, 0.2953]], "relaxed_in": "r²SCAN", "starting_structure": "a calculated one from the Alexandria database"}, "values": {"magnetic_order": "antiferromagnetic", "kind_of_order_is_decided_in_this_method": true, "net_moment_μB_per_formula_unit": 0.0, "site_moments_μB": {"V1": [2.02, -2.02], "V2": [1.99, -1.99], "V3": [1.24, -1.24], "Mn1": [2.7, -2.7], "Mn2": [2.64, -2.64]}, "with_spin_orbit": {"sizes_of_spin_moments_μB": {"V": {"from": 1.24, "to": 2.01}, "Mn": 2.68}}, "without_it_on_the_same_k_points": {"sizes_of_spin_moments_μB": {"V": {"from": 1.24, "to": 2.01}, "Mn": 2.69}}, "list_of_orders": [{"order": "the ground state's order (spins opposed in all of the Mn2–V2 pairs at 2.57 Å, all of the Mn1–V1 pairs at 2.59 Å, none of the Mn1–Mn2 pairs at 2.94 Å and all of the V3–V3 pairs at 3.09 Å)", "energy_meV_per_magnetic_atom": -13.4}, {"order": "Mn opposed to V (spins opposed in all of the Mn2–V2 pairs at 2.57 Å, all of the Mn1–V1 pairs at 2.59 Å, none of the Mn1–Mn2 pairs at 2.94 Å and none of the V3–V3 pairs at 3.09 Å)", "energy_meV_per_magnetic_atom": 0}, {"order": "spins opposed in all of the Mn2–V2 pairs at 2.57 Å, all of the Mn1–V1 pairs at 2.59 Å, half of the Mn1–Mn2 pairs at 2.94 Å and all of the V3–V3 pairs at 3.09 Å (1.1 to 2.0 μB on only 4/5 of the V)", "energy_meV_per_magnetic_atom": 64}]}, "ground_state": {"method": "r²SCAN", "program": "dft", "energy_above_hull_meV_per_atom": 18}, "notes_on_the_results": {"notes": ["By their coarse meshes of k-points, the list's energies can be several meV off.", "Spins are opposed in all of the Mn2–V2 pairs at 2.57 Å and in all of the Mn1–V1 pairs at 2.59 Å. The spins form alternating (001) layers, 1.4 to 3.1 Å apart.", "This is the lowest state found from 82 collinear starts. The list's distances and energies, per V or Mn atom, are from rougher runs with fewer k-points, on the structure relaxed from parallel spins. With the two compared states relaxed and with the full k-points, this state lies 14.1 meV per V or Mn atom below the state that parallel spins led to. Some spins of a parallel start turned over by themselves, so there is no relaxed parallel state to compare with. The list leaves out further states, from +65 up."]}}